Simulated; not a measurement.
{"formula": "SnVS2", "space_group": "R-3m", "property": "Mössbauer parameters", "of": {"nucleus": "119Sn"}, "method": {"name": "r²SCAN", "program": "dft", "known_error": "In our tests its isomer shifts missed 27 measured ones by 0.12 mm/s on average, and its splittings were typically a quarter off, and too large for tin(II)."}, "notes": ["The parameters are for atoms at rest. Velocities are for the γ ray of 23.87 keV. The splitting has the sign of eQVzz, for the excited level's tabulated quadrupole moment Q of −132 mb (Stone, IAEA, INDC(NDS)-0833, 2021).", "The hyperfine field rests on the calculated magnetic order, leaves out its orbital and dipolar parts, and isn't given as a value. At Sb in Pd₂MnSb it was 15% too large (Phys. Rev. C 13, OSTI 7362589).", "The isomer shift is against CaSnO₃ or SnO₂, from the density at the nucleus by a straight line that is fitted to the measured shifts of 27 sites. How well it ranks similar crystals hasn't been tested.", "Spin–orbit coupling is left out, which can move the gradients at and beside Sn. In our tests it moved some heavy elements' by next to nothing, and Bi's in Bi₂Se₃ by over half.", "The gradients are those of the magnetic state, whose order, uneven filling of the orbitals or slight distortion can give a site a gradient or an asymmetry that the structure's symmetry forbids.", "The remaining notes are on the crystal's structure and ground state.", "Without a U, r²SCAN can turn an insulating sulfide or selenide with moments into a metal, as r²SCAN did GaV₄S₈ in our tests, though most such metals had no gap in HSE06 either.", "r²SCAN can give a metal moments that are too large, or that the real one lacks, and can choose the wrong order."], "caution": "The crystal's structure or ground state is in some doubt; see the notes after the results.", "values": {"sites": {"Sn": {"isomer_shift_mm_per_s": 2.99, "quadrupole_splitting_mm_per_s": -0.77, "Vzz_1e21_V_per_m2": 9.3, "asymmetry": 0.1, "Vzz_axis": "along c (towards a neighbouring S)", "contact_hyperfine_field_T": null}}}, "structure": {"cell": {"a": 3.387, "c": 24.926}, "sites": [["Sn", "3a", 0, 0, 0], ["V", "3b", 0, 0, 0.5], ["S", "6c", 0, 0, 0.111]], "relaxed_in": "r²SCAN", "starting_structure": "a calculated one from the Alexandria database"}, "ground_state": {"method": "r²SCAN", "program": "dft", "energy_above_hull_meV_per_atom": 104, "magnetic_order": "antiferromagnetic"}, "notes_on_the_results": {"notes": ["At Sn the calculation gives a contact hyperfine field of zero.", "By Löwdin's projections, Sn's valence shell holds 1.69 s and 2.07 p electrons, of which the p orbital along the axis of Vzz holds 0.57 electrons, and the two across it 0.75 each on average. These counts move charge from anions to cations, so they compare only between sites with like neighbours, and to about 0.03 electron. In our tests an imbalance of under 0.2 electron followed the gradient poorly. In a few test crystals an s electron was worth about +3.6 mm/s of shift, and a p electron −0.4.", "The remaining notes are on the crystal's structure and ground state.", "Another structure of this formula, one built by analogy with a form of SnTaS₂, in space group P6_3/mmc, lies 12 meV per atom below the crystal.", "In its magnetic order, a distortion strains the crystal by up to 1.5% and shifts atoms by up to 0.01 Å, which is averaged out in the structure that is given."]}, "run_times": {"this_property": ["r²SCAN single point with electric field gradients, 2 runs (8 atoms, spin-polarised): 88 s (1,200 k-points) and 4.1 min (2,688 k-points) on 16 vCPUs (Intel Xeon).", "r²SCAN single point (8 atoms, 1,600 k-points, spin-polarised): 54 s on 16 vCPUs (AMD EPYC).", "Together these used 1.7 vCPU-hours."]}}